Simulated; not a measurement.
{"formula": "Pt(IO3)4", "space_group": "P-1", "property": "electric field gradients and quadrupole couplings", "method": {"name": "r²SCAN+rVV10", "program": "dft", "known_error": "In our tests on 74 crystals, 83 quadrupole couplings of various elements lay typically 10% from the measured ones, and within 25% four times in five, though small ones can be far off."}, "notes": ["The gradients are for atoms at rest. Vzz is the tensor's principal value of largest size. A coupling is the size of eQVzz/h, for the isotope's tabulated quadrupole moment Q (Stone, IAEA, INDC(NDS)-0833, 2021). A site's number counts its element's sites in the structure's order.", "Spin–orbit coupling is left out, which can move the gradients at and beside Pt and I. In our tests it moved some heavy elements' by next to nothing, and Bi's in Bi₂Se₃ by over half.", "The remaining notes are on the crystal's structure and ground state.", "In our tests on compounds of Rh, Ir, Pd, Pt or Au with oxygen or a halogen, the gap in r²SCAN+rVV10 was typically 30 to 50% narrower than HSE06's, which may itself be too wide."], "caution": "Some of these results are doubtful; see the notes after them.", "structure": {"cell": {"a": 4.718, "b": 6.434, "c": 8.215, "alpha": 86.18, "beta": 87.72, "gamma": 89.06}, "sites": [["Pt", "1a", 0, 0, 0], ["I", "2i", 0.0126, 0.2968, 0.6557], ["I", "2i", 0.4934, 0.2213, 0.2474], ["O", "2i", 0.1797, 0.2322, 0.8576], ["O", "2i", 0.1851, 0.55, 0.6189], ["O", "2i", 0.1773, 0.0502, 0.2102], ["O", "2i", 0.2681, 0.1487, 0.5388], ["O", "2i", 0.318, 0.8026, 0.9541], ["O", "2i", 0.324, 0.4588, 0.1863]], "relaxed_in": "r²SCAN+rVV10", "starting_structure": "a guess, made by putting other elements into another crystal's structure, and relaxing or resizing it with learned potentials"}, "values": {"sites": {"Pt": {"Vzz_1e21_V_per_m2": null}, "I1": {"Vzz_1e21_V_per_m2": -54.4, "asymmetry": 0.11, "Vzz_axis": "along a", "isotope": "127I", "quadrupole_coupling_size_MHz": 904, "highest_NQR_line_MHz": 271}, "I2": {"Vzz_1e21_V_per_m2": -56.0, "asymmetry": 0.48, "Vzz_axis": "at 35° to its shortest bond (to O)", "isotope": "127I", "quadrupole_coupling_size_MHz": 932, "highest_NQR_line_MHz": 268}, "O1": {"Vzz_1e21_V_per_m2": 14.5, "asymmetry": 0.95, "isotope": "17O", "quadrupole_coupling_size_MHz": 8.99, "highest_NQR_line_MHz": 2.4}, "O2": {"Vzz_1e21_V_per_m2": 15.3, "asymmetry": 0.41, "isotope": "17O", "quadrupole_coupling_size_MHz": 9.47, "highest_NQR_line_MHz": 2.75}, "O3": {"Vzz_1e21_V_per_m2": 14.2, "asymmetry": 0.81, "isotope": "17O", "quadrupole_coupling_size_MHz": 8.8, "highest_NQR_line_MHz": 2.4}, "O4": {"Vzz_1e21_V_per_m2": 14.0, "asymmetry": 0.24, "isotope": "17O", "quadrupole_coupling_size_MHz": 8.64, "highest_NQR_line_MHz": 2.56}, "O5": {"Vzz_1e21_V_per_m2": 14.3, "asymmetry": 0.74, "isotope": "17O", "quadrupole_coupling_size_MHz": 8.85, "highest_NQR_line_MHz": 2.44}, "O6": {"Vzz_1e21_V_per_m2": 16.2, "asymmetry": 0.23, "isotope": "17O", "quadrupole_coupling_size_MHz": 10.0, "highest_NQR_line_MHz": 2.98}}}, "ground_state": {"method": "r²SCAN+rVV10", "program": "dft", "energy_above_hull_meV_per_atom": 13, "magnetic_order": "none"}, "notes_on_the_results": {"notes": ["In 10²¹ V/m², Vzz comes out as −8.65 (asymmetry 0.56) at Pt. That isn't given as a value, since it's what is left of large parts that cancel, on which our codes have disagreed.", "By Löwdin's projections, I1's p orbital along the axis of Vzz holds 1.13 electrons, and the two across it 0.85 each on average; I2's p orbital along the axis of Vzz holds 1.09 electrons, and the two across it 0.87 each on average. These counts move charge from anions to cations, so they compare only between sites with like neighbours, and to about 0.03 electron. In our tests such counts followed large changes of a gradient, but not always those of about 10%.", "Where the asymmetry is near 1, Vzz's sign and axis say little."]}, "run_times": {"this_property": ["r²SCAN+rVV10 single point with electric field gradients (17 atoms, 160 k-points): 27 s on 16 vCPUs (Intel Xeon).", "r²SCAN+rVV10 single point (17 atoms, 160 k-points): 27 s on 16 vCPUs (Intel Xeon).", "Together these used 14 vCPU-minutes."]}}